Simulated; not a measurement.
{"formula": "Au5In2Ga", "space_group": "P1", "property": "Mössbauer parameters", "of": {"nucleus": "197Au"}, "method": {"name": "r²SCAN", "program": "dft", "known_error": "Those of linear gold(I) were 11 to 38% too small, and those of square-planar gold(III) up to 1.9 mm/s off, most of all where the measured one is near zero."}, "notes": ["Spin–orbit coupling is left out, which can move the gradients at and beside Au and In. In our tests it moved some heavy elements' by next to nothing, and Bi's in Bi₂Se₃ by over half.", "Where the asymmetry is near 1, the signs and Vzz's axis say little.", "The line was fitted to shifts from −1.47 to +2.45 mm/s, so one outside that range may be further off."], "caution": "The crystal's structure or ground state is in some doubt; see the notes after the results.", "structure": {"cell": {"a": 5.34, "b": 5.416, "c": 6.435, "alpha": 110.84, "beta": 112.47, "gamma": 93.41}, "sites": [["Au", "1a", 0, 0, 0], ["Au", "1a", 0.0358, 0.23, 0.4816], ["Au", "1a", 0.2361, 0.8074, 0.6593], ["Au", "1a", 0.4027, 0.4167, -0.0072], ["Au", "1a", 0.6018, 0.1713, 0.6209], ["In", "1a", -0.0198, 0.5656, 0.1398], ["In", "1a", 0.652, 0.612, 0.5113], ["Ga", "1a", 0.5422, 0.9506, 0.1379]], "relaxed_in": "r²SCAN", "starting_structure": "a calculated one from the Alexandria database"}, "values": {"sites": {"Au1": {"isomer_shift_mm_per_s": null, "quadrupole_splitting_mm_per_s": -1.54, "Vzz_1e21_V_per_m2": -14.5, "asymmetry": 0.03, "Vzz_axis": "at 69° to its shortest bond (to Ga)"}, "Au2": {"isomer_shift_mm_per_s": null, "quadrupole_splitting_mm_per_s": 0.85, "Vzz_1e21_V_per_m2": 7.66, "asymmetry": 0.5, "Vzz_axis": "at 85° to its shortest bond (to Ga)"}, "Au3": {"isomer_shift_mm_per_s": null, "quadrupole_splitting_mm_per_s": 1.34, "Vzz_1e21_V_per_m2": 12.6, "asymmetry": 0.1, "Vzz_axis": "at 48° to its shortest bond (to Ga)"}, "Au4": {"isomer_shift_mm_per_s": null, "quadrupole_splitting_mm_per_s": 1.67, "Vzz_1e21_V_per_m2": 13.8, "asymmetry": 0.95, "Vzz_axis": "at 53° to its shortest bond (to Ga)"}, "Au5": {"isomer_shift_mm_per_s": null, "quadrupole_splitting_mm_per_s": -1.82, "Vzz_1e21_V_per_m2": -16.7, "asymmetry": 0.42, "Vzz_axis": "towards a neighbouring Au"}}}, "ground_state": {"method": "r²SCAN", "program": "dft", "energy_above_hull_meV_per_atom": 43, "magnetic_order": "none"}, "notes_on_the_results": {"notes": ["The parameters are for atoms at rest. Velocities are for the γ ray of 77.3 keV. The splitting has the sign of eQVzz, for the ground level's tabulated quadrupole moment Q of +547 mb (Stone, IAEA, INDC(NDS)-0833, 2021). A site's number counts its element's sites in the structure's order.", "At Au1 the isomer shift comes out as +2.59 mm/s.", "At Au2 the isomer shift comes out as +0.87 mm/s.", "At Au3 the isomer shift comes out as +2.16 mm/s.", "At Au4 the isomer shift comes out as +3.16 mm/s.", "At Au5 the isomer shift comes out as +2.13 mm/s.", "By Löwdin's projections in the DFT code, Au1's d orbitals hold 9.67 electrons, and dxy + dx²−y² − (dxz + dyz)/2 − dz² is 0.00, with z along the axis of Vzz; Au4's d orbitals hold 9.65 electrons, and dxy + dx²−y² − (dxz + dyz)/2 − dz² is −0.02, with z along the axis of Vzz; Au5's d orbitals hold 9.69 electrons, and dxy + dx²−y² − (dxz + dyz)/2 − dz² is 0.00, with z along the axis of Vzz. These counts move charge from anions to cations, so they compare only between sites with like neighbours, and to about 0.03 electron. A positive imbalance makes Vzz more positive, but uneven p orbitals, which aren't counted, often outweigh it.", "The isomer shift is against a source in Pt, from the density at the nucleus by a straight line that is fitted to the measured shifts of 12 sites. It misses those by nearly a fifth of their range, so the shift isn't given as a value.", "The remaining notes are on the crystal's structure and ground state.", "The crystal's relaxation moved far from the starting structure."]}, "run_times": {"this_property": ["r²SCAN single point with electric field gradients (8 atoms, 2,700 k-points): 2.0 min on 16 vCPUs (Intel Xeon).", "r²SCAN single point with electric field gradients on a coarser k-mesh as a check (8 atoms, 1,400 k-points): 88 s on 16 vCPUs (Intel Xeon).", "r²SCAN single point (8 atoms, 640 k-points): 40 s on 16 vCPUs (AMD EPYC).", "Together these used 66 vCPU-minutes."]}}